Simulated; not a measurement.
{"material": "I4₁/amd Sn(110) on P2₁/m Nb₂Se₃(10-1)", "family": "joints between two conductors", "design": {"substrate": "Nb2Se3", "film": "Sn", "fit": 1}, "method": "One abrupt interface between two stoichiometric slabs in vacuum, at 0 K, with the film strained to the substrate. Indices are on the axes of each space group's standard setting. Each crystal was relaxed beforehand in r²SCAN+rVV10 in VASP. The learned potential PET-MAD ranked its faces and endings, and with D3 chose the arrangement, and but for magnetic metals and some other magnets set the film's thinning and inner displacements and each slab's far face, which DFT holds as they are. r²SCAN+rVV10 in our DFT code (PAW, 480 eV, dipole correction) relaxed up to 6 Å on each side of the interface, and the same atoms of each slab alone, for up to three pairs of endings. The values are those of the pair with the highest work of separation less the cost of its two cuts, which is the potential's less what the bare slabs gain in DFT.", "check_against_measurements": {"summary": "The works were compared with published values for 30 pairs. The 6 pairs of solid elements, whose values rest on estimated surface energies, were 0.27 J/m² off (root mean square), but the 24 of a metal on a carbide, nitride or boride, mostly measured as liquid drops and then raised by 28% (the median by which the solid metals' calculated surface energies exceed their liquids' measured surface tensions), were 1.3 J/m² too high on average, and their differences hardly beat predicting none (1.15 against 1.26 J/m²). The work functions of 41 faces, nearly all of elements, were 0.31 eV off, and 0.11 eV too low on average. Works between other compounds, and the distance, are unchecked. About a fifth of the library was added after this comparison: most of its magnets, ordered alloys and semimetals, every crystal of over 24 atoms, and those with Pr, Nd or a noble gas.", "properties": {"work of separation": {"bar": "missed, with an error in a change of 1.18 J/m², against a bar of 0.45 and 1.44 for predicting no change", "least_change_taken_as_resolved": "1.45 J/m²"}, "contact potential": {"bar": "missed, with an error in a change of 0.41 eV, against a bar of 0.30 and 0.82 for predicting no change", "least_change_taken_as_resolved": "0.45 eV"}}}, "warnings": ["Nothing tests how far the two crystals would react in time, or whether this interface could be grown. Other faces, endings or oxygen contents can give very different values."], "caution": "Some of these results are doubtful; see the notes after them.", "substrate": {"formula": "Nb2Se3", "space_group": "P2_1/m", "lattice_lengths_A": [6.554, 3.453, 9.237], "face": "(10-1)", "cells_in_the_ending": 1, "outer_planes_before_relaxing": "Se₂, NbSe at 0.6 Å, Nb₂ at 1.8 Å, NbSe at 3.1 Å", "on_the_relaxed_bare_face": "each element's outermost atom lies at a depth of 0.0 Å for Se and 1.0 Å for Nb", "bare_work_function_eV": 4.83}, "film": {"formula": "Sn", "space_group": "I4_1/amd", "lattice_lengths_A": [5.836, 5.836, 3.185], "face": "(110)", "cells_in_the_ending": 1, "outer_planes_before_relaxing": "Sn, Sn at 2.1 Å", "note": "The lattice lengths are the unstrained crystal's, and the bare levels the strained film's.", "bare_work_function_eV": 4.49}, "fit": "8 cells of Sn(110) on 3 of Nb₂Se₃(10-1), with [1-1-2] along [010], in 103.2 Å² and 108 atoms; the film is strained by +3.3% and −5.0% in the plane and +0.6% along its normal", "values": {"work_of_separation_J_per_m2": 0.65, "shortest_distance_across_A": 2.84, "contact_potential_eV": -0.34}, "standard_errors": {}, "definitions": {"work_of_separation_J_per_m2": "The energy to part the interface into two relaxed slabs, with the film still strained.", "shortest_distance_across_A": "The shortest distance between an atom of the substrate and one of the film.", "contact_potential_eV": "The film's work function less the substrate's, on the bare faces that join."}, "search": ["the learned potential PET-MAD, with D3's dispersion, relaxed 32 placings, and has a work of separation of 0.62 J/m² for this one", "Nb₂Se₃ ends, before relaxing and in one cell of its face, in Se₂, NbSe at 0.6 Å, Nb₂ at 1.8 Å, NbSe at 3.1 Å", "Sn ends, before relaxing and in one cell of its face, in Sn, Sn at 2.1 Å"], "other_endings": [], "bonding": "shortest distance across 2.84 Å (Sn–Se, the film's atom first); contacts within 1.17 times their covalent radii and 0.7 Å of both atoms' shortest: Sn–Se 2.9 per nm² at 2.84–2.95 Å, Sn–Nb 2.9 per nm² at 3.03–3.13 Å", "structure": {"cell_A": [[-10.358, 0.0, 0.0], [-3.453, -9.964, 0.0], [0.0, 0.0, 35.84]], "symbols": "Se Se Se Nb Nb Nb Nb Se Se Se Se Se Se Nb Nb Nb Nb Se Se Se Se Se Se Nb Nb Nb Nb Se Se Se Se Se Se Nb Nb Nb Nb Se Se Se Se Se Se Nb Nb Nb Nb Se Se Se Se Se Se Nb Nb Nb Nb Se Se Se Sn Sn Sn Sn Sn Sn Sn Sn Sn Sn Sn Sn Sn Sn Sn Sn Sn Sn Sn Sn Sn Sn Sn Sn Sn Sn Sn Sn Sn Sn Sn Sn Sn Sn Sn Sn Sn Sn Sn Sn Sn Sn Sn Sn Sn Sn Sn Sn", "substrate_atoms": 60, "positions_from_the_learned_potential_A": [[-9.49, -0.24, 6.88], [-7.77, -3.52, 6.75], [-9.49, -6.51, 7.24], [-7.76, -8.34, 7.71], [-7.77, -1.65, 8.46], [-9.5, -4.06, 8.59], [-9.49, -7.31, 9.76], [-7.77, -9.2, 10.05], [-9.49, -2.17, 10.26], [-7.76, -5.3, 10.4], [-9.5, -7.44, 12.68], [-7.75, -0.66, 12.82], [-9.48, -3.55, 13.1], [-7.77, -5.43, 13.37], [-7.87, -8.74, 14.48], [-9.47, -1.19, 14.6], [-9.48, -4.46, 15.5], [-7.77, -6.33, 15.81], [-9.52, -9.29, 16.4], [-7.76, -2.51, 16.25], [-6.04, -0.24, 6.88], [-4.32, -3.52, 6.75], [-6.04, -6.51, 7.24], [-4.31, -8.34, 7.71], [-4.31, -1.65, 8.46], [-6.04, -4.06, 8.59], [-6.04, -7.31, 9.76], [-4.31, -9.2, 10.05], [-6.04, -2.17, 10.26], [-4.31, -5.3, 10.4], [-6.05, -7.45, 12.7], [-4.35, -0.64, 12.78], [-6.04, -3.57, 13.12], [-4.31, -5.44, 13.34], [-4.24, -8.74, 14.45], [-6.02, -1.18, 14.63], [-6.03, -4.46, 15.5], [-4.33, -6.35, 15.74], [-6.05, -9.26, 16.19], [-4.29, -2.51, 16.24], [-2.58, -0.24, 6.88], [-11.22, -3.52, 6.75], [-2.58, -6.51, 7.24], [-11.22, -8.34, 7.71], [-0.86, -1.65, 8.46], [-2.59, -4.06, 8.59], [-2.59, -7.31, 9.76], [-11.22, -9.2, 10.05], [-2.59, -2.17, 10.26], [-11.22, -5.3, 10.4], [-12.93, -7.45, 12.68], [-0.85, -0.66, 12.8], [-2.59, -3.56, 13.06], [-11.22, -5.42, 13.34], [-11.2, -8.74, 14.5], [-2.63, -1.19, 14.55], [-2.6, -4.47, 15.45], [-11.2, -6.34, 15.74], [-12.94, -9.29, 16.33], [-0.89, -2.51, 16.14], [-11.94, -5.27, 29.09], [-3.74, -5.9, 27.12], [-2.45, -4.03, 24.98], [-2.85, -7.17, 22.93], [-11.65, -5.35, 20.97], [-2.63, -5.42, 18.29], [-4.18, -9.0, 29.09], [-6.33, -9.64, 27.12], [-5.04, -7.77, 24.98], [-2.02, -0.77, 22.84], [-4.13, -8.85, 20.76], [-6.31, -9.66, 18.95], [-7.63, -4.02, 29.09], [-9.78, -4.65, 27.12], [-8.49, -2.79, 24.98], [-8.94, -5.8, 22.91], [-7.75, -3.96, 20.72], [-9.73, -4.67, 18.6], [-10.22, -7.76, 29.09], [-12.37, -8.39, 27.12], [-11.08, -6.53, 24.98], [-11.48, -9.69, 22.95], [-10.07, -7.98, 20.95], [-12.32, -8.28, 18.93], [-9.35, -1.53, 29.09], [-1.15, -2.16, 27.12], [-10.22, -0.3, 24.98], [-10.69, -3.23, 22.88], [-9.36, -1.43, 20.8], [-1.22, -2.2, 18.96], [-3.31, -2.78, 29.09], [-5.47, -3.41, 27.12], [-4.17, -1.54, 24.98], [-4.59, -4.73, 22.9], [-3.6, -3.25, 20.48], [-5.64, -4.34, 18.6], [-5.9, -6.51, 29.09], [-8.06, -7.14, 27.12], [-6.76, -5.28, 24.98], [-7.27, -8.32, 22.91], [-5.94, -6.51, 20.81], [-8.13, -7.24, 18.87], [-5.04, -0.28, 29.09], [-7.19, -0.92, 27.12], [-9.35, -9.02, 24.98], [-6.33, -2.25, 22.92], [-4.88, -0.54, 20.93], [-7.07, -1.06, 18.85]], "relaxed_positions_A": [[-9.49, -0.24, 6.88], [-7.77, -3.52, 6.75], [-9.49, -6.51, 7.24], [-7.76, -8.34, 7.71], [-7.77, -1.65, 8.46], [-9.5, -4.06, 8.59], [-9.49, -7.31, 9.76], [-7.77, -9.2, 10.05], [-9.49, -2.17, 10.26], [-7.76, -5.3, 10.4], [-9.52, -7.4, 12.71], [-7.72, -0.6, 12.81], [-9.46, -3.54, 13.11], [-7.77, -5.44, 13.44], [-7.97, -8.65, 14.5], [-9.34, -1.22, 14.62], [-9.49, -4.41, 15.54], [-7.8, -6.28, 15.93], [-9.55, -9.31, 16.4], [-7.77, -2.49, 16.33], [-6.04, -0.24, 6.88], [-4.32, -3.52, 6.75], [-6.04, -6.51, 7.24], [-4.31, -8.34, 7.71], [-4.31, -1.65, 8.46], [-6.04, -4.06, 8.59], [-6.04, -7.31, 9.76], [-4.31, -9.2, 10.05], [-6.04, -2.17, 10.26], [-4.31, -5.3, 10.4], [-6.05, -7.42, 12.78], [-4.39, -0.57, 12.81], [-6.04, -3.57, 13.15], [-4.31, -5.45, 13.43], [-4.14, -8.61, 14.48], [-6.05, -1.24, 14.67], [-6.04, -4.45, 15.57], [-4.33, -6.31, 15.9], [-6.06, -9.25, 16.15], [-4.31, -2.49, 16.32], [-2.58, -0.24, 6.88], [-11.22, -3.52, 6.75], [-2.58, -6.51, 7.24], [-11.22, -8.34, 7.71], [-0.86, -1.65, 8.46], [-2.59, -4.06, 8.59], [-2.59, -7.31, 9.76], [-11.22, -9.2, 10.05], [-2.59, -2.17, 10.26], [-11.22, -5.3, 10.4], [-12.94, -7.41, 12.71], [-0.85, -0.62, 12.92], [-2.62, -3.55, 13.07], [-11.22, -5.38, 13.38], [-11.22, -8.65, 14.49], [-2.76, -1.25, 14.58], [-2.63, -4.41, 15.49], [-11.22, -6.28, 15.8], [-12.92, -9.31, 16.36], [-0.89, -2.46, 16.14], [-12.12, -5.25, 29.22], [-3.91, -5.89, 27.25], [-2.62, -4.02, 25.11], [-2.98, -7.2, 23.06], [-11.68, -5.43, 21.19], [-2.52, -5.28, 18.4], [-4.35, -8.99, 29.22], [-6.5, -9.62, 27.25], [-5.21, -7.76, 25.11], [-2.17, -0.67, 22.97], [-4.28, -8.71, 20.74], [-6.41, -9.7, 18.94], [-7.8, -4.01, 29.22], [-9.95, -4.64, 27.25], [-8.66, -2.78, 25.11], [-9.16, -5.79, 23.14], [-8.02, -3.95, 20.88], [-9.79, -4.73, 18.64], [-10.39, -7.74, 29.22], [-12.54, -8.38, 27.25], [-11.25, -6.51, 25.11], [-11.64, -9.73, 23.07], [-10.15, -8.13, 21.07], [-12.36, -8.15, 19.01], [-9.53, -1.52, 29.22], [-1.32, -2.15, 27.25], [-10.39, -0.29, 25.11], [-10.89, -3.15, 23.01], [-9.61, -1.35, 20.85], [-1.37, -2.29, 18.93], [-3.48, -2.76, 29.22], [-5.64, -3.4, 27.25], [-4.35, -1.53, 25.11], [-4.76, -4.76, 23.01], [-3.73, -3.44, 20.52], [-5.85, -4.32, 18.68], [-6.07, -6.5, 29.22], [-8.23, -7.13, 27.25], [-6.94, -5.27, 25.11], [-7.45, -8.22, 23.09], [-6.24, -6.43, 20.89], [-8.33, -7.38, 18.91], [-5.21, -0.27, 29.22], [-7.36, -0.9, 27.25], [-9.52, -9.0, 25.11], [-6.49, -2.28, 23.04], [-4.76, -0.62, 21.15], [-7.06, -1.42, 19.16]], "largest_force_eV_per_A": 0.076}, "notes_on_the_results": {"warnings": ["The joined cell has rearranged, moving an atom of Sn in Sn by 1.6 Å, and another search could end elsewhere."]}, "run_times": ["structure search with the learned potential PET-MAD and D3 (108 atoms): 173 s on 16 vCPUs (AMD EPYC).", "r²SCAN+rVV10 relaxation of a slab in our DFT code, 3 runs (48 to 108 atoms): 80 to 448 s each on 16 vCPUs (AMD EPYC).", "r²SCAN+rVV10 single point of a slab in our DFT code, 3 runs (48 to 108 atoms): 53 to 293 s each on 16 vCPUs (AMD EPYC)."]}